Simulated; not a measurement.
{"formula": "V3OF11", "space_group": "P1", "property": "refractive index and optical absorption", "method": {"name": "r²SCAN+U+rVV10 by independent particles, moved to HSE06's gap, without excitons, local fields, phonons or spin–orbit coupling", "program": "dft", "known_error": "We have no test on magnets, and in our tests on 54 other crystals with direct gaps over 1.2 eV, it missed the refractive index measured below the gap by 3% on average."}, "notes": ["The onsets share the error of HSE06's gap. In our tests on seven magnetic oxides of Ti or V, HSE06's gap was 0.9 to 2.2 eV wider than the measured one.", "Coordinates of k are in the reciprocal axes of the conventional cell.", "The remaining notes are on the crystal's structure and ground state.", "In our tests on five chlorides and bromides, the gap in r²SCAN with a U was up to 1.5 eV too narrow. We have tested no fluoride, whose gap may be several eV too narrow.", "r²SCAN+U+rVV10 can choose the wrong magnetic order, or give one to a crystal that really has none.", "A U can give moments to a compound with one d electron that really has none, as it does the metal SrVO₃, and VO₂, whose ions really pair."], "caution": "Some of these results are doubtful; see the notes after them.", "values": {"refractive_index_at_long_wavelengths": 1.77, "electronic_permittivity": 3.13, "refractive_index_at_589_nm": 1.82, "refractive_index_at_589_nm_by_polarisation": {"at 46° from b": 1.69, "at 35° from c": 1.8, "at 47° from b": 1.95}, "birefringence_at_long_wavelengths": 0.245, "birefringence_at_589_nm": 0.257, "abbe_number": 19, "onset_of_direct_absorption_at_1_per_μm_eV": 3.0, "onset_above_band_gap_eV": 0.05, "onset_of_direct_absorption_at_10_per_μm_eV": 3.28, "direct_absorption_at_589_nm_per_μm": 0, "efficiency_of_an_ideal_solar_cell_0.5_μm_thick_by_direct_absorption_percent": 4.0}, "structure": {"cell": {"a": 4.86, "b": 5.404, "c": 7.503, "alpha": 99.9, "beta": 111.97, "gamma": 91.61}, "sites": [["V", "1a", 0, 0, 0], ["V", "1a", 0.0472, 0.194, 0.6479], ["V", "1a", 0.5, 0.5625, 0.3033], ["O", "1a", 0.2978, 0.3128, 0.1614], ["F", "1a", -0.2108, 0.4089, 0.4809], ["F", "1a", 0.2769, 0.8055, 0.1664], ["F", "1a", 0.338, 0.6412, 0.4724], ["F", "1a", 0.2488, -0.0006, 0.8412], ["F", "1a", 0.2369, 0.4663, 0.8094], ["F", "1a", 0.264, 0.1435, 0.5076], ["F", "1a", 0.7834, 0.9245, 0.5003], ["F", "1a", 0.8197, 0.0938, 0.1528], ["F", "1a", 0.7515, 0.6126, 0.1946], ["F", "1a", 0.8011, 0.7283, 0.8447], ["F", "1a", 0.7984, 0.198, 0.8195]], "relaxed_in": "r²SCAN+U+rVV10 (U = 1 eV on V)", "starting_structure": "a calculated one from the Materials Project"}, "ground_state": {"method": "r²SCAN+U+rVV10", "program": "dft", "energy_above_hull_meV_per_atom": 35, "magnetic_order": "ferromagnetic", "kind_of_order_is_decided_in_this_method": false}, "notes_on_the_results": {"notes": ["Every transition is moved up by 1.77 eV, which makes the least direct gap 2.98 eV, as in HSE06. The band gap in HSE06 is 2.95 eV, and without phonons nothing is absorbed between the two.", "The transition across r²SCAN+U+rVV10's least direct gap, at the zone-boundary point k = (0, 0, 0.5), is forbidden or nearly so: its Kane energy 2|p|²/m is under 0.01 eV. No transition at that point up to 3.0 eV higher has a mean Kane energy of 1 eV.", "Some polarisation reaches 1 per μm at 2.98 eV, and at 3.31 eV all of them do, a spread of 0.33 eV. The first polarisation lies at 57° from c and the last at 33° from c, 71° apart. In between, the strongest absorption falls back to 0.62 per μm, at 3.21 eV.", "Up to 10 eV, the mean ε₂, smoothed by 0.1 eV, has peaks of 0.66 at 3.3 eV, 0.62 at 4.1 eV and 4.9 at 6.7 eV.", "Sunlight (AM1.5G) offers 2.2 mA/cm² above the band gap of 2.95 eV, of which a film 500 nm thick on a mirror, with no reflection at its front, absorbs 1.6. With only the radiative loss of a perfect absorber with that gap, a film's efficiency would be 4.0%. That is as uncertain as the absorption near the edge.", "The shift exceeds the gap that it corrects, so the strength of the absorption near the edge is uncertain. Where that absorption is strong, the index is uncertain too, even at long wavelengths. In a magnet one shift for all transitions is crude, and those within an ion's own shell, which colour many such crystals, are missing. Local fields would lower the index and the absorption most for light polarised perpendicular to its layers. In our tests on four layered semiconductors, that index less the one within the layers was 0.2 to 0.6 too high, so a large birefringence may be half the real one, and a small one many times too small or of the wrong sign.", "The remaining notes are on the crystal's structure and ground state.", "The crystal's relaxation moved far from the starting structure.", "Another structure of this formula, one from the Materials Project in space group Pc, lies 33 meV per atom below the crystal.", "The magnetic order is undecided, since the lowest states are too close to rank with confidence."]}, "run_times": {"this_property": ["HSE06 single point with band energies (15 atoms, 48 k-points, bands at 7 k-points, spin-polarised): 1.7 min on 16 vCPUs (Intel Xeon).", "r²SCAN+U+rVV10 single point with independent-particle optics (15 atoms, 256 k-points, 64-point k-mesh for the optics, 119 bands, k·p interpolation between the k-points, spin-polarised): 72 s on 16 vCPUs (Intel Xeon).", "r²SCAN+U+rVV10 single point with independent-particle optics (15 atoms, 256 k-points, 1 k-point for the optics, 35 empty bands, spin-polarised): 2.6 min on 16 vCPUs (Intel Xeon).", "Together these used 88 vCPU-minutes."]}}